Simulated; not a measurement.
{"material": "amorphous SiO₂/largely crystalline HfO₂ with an oxide layer of 75% Be and 25% Ta", "family": "dipole layers between amorphous silica and largely crystalline hafnia", "design": {"dopant": "Be", "codopant": "Ta", "share": 25}, "added_cations_1e14_per_cm2": {"Be": 5.44, "Ta": 1.81}, "method": "Learned potentials made this structure. NEP89 quenched the two films, and PET-MAD relaxed them, and then, with every mass set to 25 u, melted the middle of the stack at 5000 K, held it at 3200 K for 4.5 ps, cooled it to 1400 K in 9 ps and then to 100 K, and relaxed it. r²SCAN at 500 eV (PAW, Γ point, dipole correction) then relaxed it for up to 12 steps, towards 0.12 eV/Å. Atoms tagged 0 stayed where the potentials put them, and those tagged 2 moved as one body. The undoped stacks' and crystalline oxides' values were calculated beforehand in the DFT code, with the same PAW files. A threshold shift is the vacuum step of a blank, which is the same stack with a layer of HfO₂, less this stack's.", "check_against_measurements": "This method missed its check: for six elements, differences between mean shifts were 0.32 V off, where 0.25 was allowed and predicting no change gives 0.44. That supports a large change's direction, and not its size. The other quantities are unchecked. No measured shift was compared for Be.", "limits": "There is no silicon channel, gate metal or fixed charge, and the layer was put at the interface by hand. The potentials have no explicit long-range electrostatics. PET-MAD's energies favour large dipoles more than r²SCAN's do, so it probably exaggerates differences between layers. The slab's free faces can set its gap. The melt's height is fixed by an assumed volume for each oxide, which the added thickness mostly repeats.", "note": "This is one small glass. Its step scatters from glass to glass by 0.6 to 1.2 V, depending on the layer, so only the mean of many is a prediction. A state's shares are as the DFT code divides it among the atoms, and another division would give other shares.", "zero_of_the_shifts": "The blank only adds HfO₂ to HfO₂, which should shift nothing, yet its vacuum step lies 0.26 ± 0.05 V from that of the stack with no layer, for an unknown cause. So the zero of these shifts is unsure by about that much, and those from the blank were mostly more negative than the measured ones.", "threshold_shift_of_all_cells_V": {"mean": 0.172, "standard_error": 0.075, "cells": 128, "mean_from_the_stack_with_no_layer": 0.437}, "r2SCAN": {"vacuum_step_hafnia_less_silica_eV": -1.754, "slab_gap_eV": 4.267, "highest_filled_state_shares": {"O": 0.94, "Si": 0.04, "Hf": 0.0, "Be": 0.02, "Ta": 0.0}, "lowest_empty_state_shares": {"O": 0.4, "Si": 0.0, "Hf": 0.6, "Be": 0.0, "Ta": 0.0}, "threshold_shift_V": 0.051, "largest_force_left_eV_per_angstrom": 0.33, "dopants": {"Be": {"effective_coordination_number": 3.3, "oxygen_bond_angstrom": 1.604, "share_of_its_oxygens_on_Si": 0.56, "share_of_its_oxygens_on_Hf": 0.44}, "Ta": {"effective_coordination_number": 4.6, "oxygen_bond_angstrom": 1.929, "share_of_its_oxygens_on_Si": 0.5, "share_of_its_oxygens_on_Hf": 0.3}}, "Si_O_Si_bridges": 41, "oxygens_on_one_Si": 14, "O_O_bonds": 0}, "structure_from_the_learned_potentials": {"cell_angstrom": [10.5, 10.5, 28.0], "elements": "O O O O O Si Si Si Si O Si Si O O O O O O O O Si Si O O Si Si O O O O Si O O Si Si O O Si O O Si Si Si Si O Si O O O O O O Si Si O O O Si O O O O O Si O O O O O Si O O Hf O Hf Hf Hf Hf O O O O O O O O O O O Hf O O O O O O O O O O O O O O Hf Hf Hf O O O O O Hf Hf Hf O O O O O Hf Hf Hf Hf Hf Hf O Hf O Hf Hf O O O O O Hf Hf O O Hf O O O O O O O O O O O Be Be Be O Be O O Ta Ta Be Be", "tags": "0110100111100100111001010110001111000011111110111000011100000000001110012211112111212112212221211212122112122121212112121221222211221111212221121111111111111111111", "positions_angstrom": [[1.5, 6.109, 8.563], [7.232, 0.463, 14.216], [0.433, 9.595, 12.208], [9.453, 1.032, 5.236], [9.452, 4.852, 12.74], [4.208, 8.184, 6.241], [9.647, 2.476, 6.031], [8.519, 5.91, 13.512], [0.968, 8.222, 11.628], [4.319, 9.734, 10.81], [7.978, 4.724, 9.452], [3.072, 6.487, 8.429], [7.533, 4.379, 7.932], [7.636, 6.752, 12.447], [8.498, 3.562, 5.617], [2.8, 2.696, 7.555], [2.024, 1.55, 9.721], [1.342, 1.656, 12.333], [5.324, 7.504, 11.648], [9.347, 2.106, 7.594], [7.524, 4.675, 6.346], [8.492, 1.352, 13.84], [7.769, 8.031, 7.674], [0.951, 6.005, 15.351], [6.704, 9.218, 7.704], [0.038, 6.698, 8.938], [0.7, 6.922, 12.632], [3.265, 4.152, 5.471], [8.193, 6.123, 5.961], [9.105, 8.671, 5.434], [1.118, 4.468, 16.01], [7.625, 4.227, 16.956], [8.966, 0.802, 9.765], [7.944, 1.707, 10.69], [9.963, 10.041, 5.747], [0.976, 9.902, 5.228], [5.645, 8.907, 6.519], [2.952, 1.328, 8.42], [6.437, 1.053, 10.488], [0.771, 3.733, 10.818], [6.339, 6.248, 11.624], [4.005, 8.112, 10.929], [1.764, 2.498, 11.002], [0.499, 7.174, 14.215], [9.42, 5.567, 9.442], [2.338, 2.895, 5.998], [5.0, 4.906, 17.526], [3.739, 6.935, 9.827], [6.854, 5.654, 10.193], [3.351, 7.867, 7.594], [0.69, 3.065, 5.866], [9.98, 10.101, 7.369], [4.397, 5.188, 6.109], [5.347, 0.025, 9.839], [6.021, 9.212, 9.153], [9.375, 6.998, 14.41], [5.934, 4.643, 5.906], [2.359, 10.478, 5.843], [3.961, 5.355, 7.677], [3.424, 9.337, 5.421], [2.252, 0.192, 7.475], [2.692, 1.472, 5.248], [4.458, 0.77, 8.683], [8.807, 7.499, 6.568], [10.143, 7.243, 7.431], [4.354, 6.725, 5.494], [0.303, 7.755, 10.167], [8.426, 1.696, 12.23], [8.052, 3.285, 10.221], [9.003, 0.622, 8.151], [7.481, 0.161, 7.721], [2.596, 8.208, 11.675], [3.938, 4.889, 22.343], [5.088, 3.138, 22.768], [8.124, 8.418, 18.604], [5.736, 3.039, 17.442], [0.345, 6.81, 17.462], [0.298, 10.167, 17.509], [10.338, 3.147, 22.772], [0.877, 3.15, 15.176], [4.17, 8.498, 16.961], [8.655, 2.657, 14.871], [2.646, 3.145, 22.719], [3.246, 2.913, 11.592], [5.409, 4.889, 20.954], [1.544, 2.992, 18.901], [6.827, 6.61, 18.942], [5.408, 8.391, 20.952], [10.335, 10.146, 22.767], [5.582, 10.24, 17.305], [7.893, 10.145, 22.718], [7.935, 8.394, 20.76], [5.409, 1.392, 20.949], [6.862, 3.133, 19.152], [2.644, 10.142, 22.715], [10.044, 0.843, 14.216], [1.549, 6.614, 19.041], [2.688, 1.397, 20.76], [9.324, 10.203, 18.899], [2.686, 8.396, 20.755], [4.868, 10.139, 15.26], [5.085, 10.141, 22.765], [5.083, 6.639, 22.767], [4.074, 6.769, 18.824], [5.45, 6.877, 17.288], [1.274, 10.147, 21.242], [2.985, 1.404, 18.584], [7.937, 4.893, 20.762], [10.334, 6.644, 22.768], [1.634, 8.447, 17.186], [7.892, 6.648, 22.718], [1.383, 8.439, 14.668], [6.527, 3.141, 21.242], [8.306, 1.44, 18.682], [1.277, 3.148, 21.244], [1.516, 10.194, 19.141], [6.784, 8.471, 17.091], [7.938, 1.397, 20.761], [6.813, 10.099, 19.101], [7.895, 3.145, 22.719], [3.236, 4.836, 18.671], [3.936, 8.39, 22.34], [9.186, 8.394, 22.346], [8.306, 4.808, 18.684], [6.523, 6.641, 21.243], [9.19, 4.894, 22.346], [2.642, 6.646, 22.711], [3.941, 1.391, 22.343], [6.021, 3.312, 15.335], [2.852, 9.63, 15.48], [6.525, 10.142, 21.242], [0.158, 8.396, 20.956], [4.139, 3.072, 18.975], [4.453, 1.5, 17.121], [3.631, 3.792, 14.223], [2.476, 4.71, 16.843], [9.19, 1.396, 22.347], [2.977, 8.474, 18.7], [0.16, 1.4, 20.956], [2.687, 4.891, 20.758], [1.272, 6.645, 21.239], [9.32, 6.589, 18.723], [4.131, 10.17, 18.852], [0.158, 4.895, 20.954], [4.834, 1.384, 13.298], [10.481, 4.619, 17.238], [10.085, 1.625, 17.147], [5.085, 6.297, 15.302], [2.378, 0.487, 14.104], [2.105, 0.46, 16.797], [7.001, 1.305, 17.181], [9.657, 8.47, 17.126], [5.719, 0.458, 14.227], [7.668, 3.78, 15.41], [0.713, 0.356, 13.099], [7.467, 5.086, 14.454], [0.144, 3.064, 18.125], [9.4, 3.153, 19.066], [5.604, 5.062, 12.489], [3.19, 2.122, 13.342], [5.305, 4.75, 14.336], [10.15, 2.13, 15.363], [10.331, 4.439, 11.678]]}, "structure_after_r2SCAN": {"cell_angstrom": [10.5, 10.5, 28.0], "elements": "O O O O O Si Si Si Si O Si Si O O O O O O O O Si Si O O Si Si O O O O Si O O Si Si O O Si O O Si Si Si Si O Si O O O O O O Si Si O O O Si O O O O O Si O O O O O Si O O Hf O Hf Hf Hf Hf O O O O O O O O O O O Hf O O O O O O O O O O O O O O Hf Hf Hf O O O O O Hf Hf Hf O O O O O Hf Hf Hf Hf Hf Hf O Hf O Hf Hf O O O O O Hf Hf O O Hf O O O O O O O O O O O Be Be Be O Be O O Ta Ta Be Be", "tags": "0110100111100100111001010110001111000011111110111000011100000000001110012211112111212112212221211212122112122121212112121221222211221111212221121111111111111111111", "positions_angstrom": [[1.5, 6.109, 8.563], [7.077, 0.193, 14.021], [0.236, 9.184, 12.275], [9.453, 1.032, 5.236], [9.255, 4.611, 12.442], [4.208, 8.184, 6.241], [9.647, 2.476, 6.031], [8.432, 5.568, 13.421], [0.902, 7.964, 11.551], [4.3, 9.638, 10.808], [7.947, 4.653, 9.471], [3.072, 6.487, 8.429], [7.533, 4.379, 7.932], [7.47, 6.561, 12.577], [8.498, 3.562, 5.617], [2.8, 2.696, 7.555], [2.076, 1.467, 9.758], [1.152, 1.304, 12.294], [5.226, 7.356, 11.721], [9.347, 2.106, 7.594], [7.524, 4.675, 6.346], [8.412, 1.008, 13.749], [7.769, 8.031, 7.674], [0.965, 5.157, 14.737], [6.704, 9.218, 7.704], [0.015, 6.632, 8.899], [0.684, 6.466, 12.289], [3.265, 4.152, 5.471], [8.193, 6.123, 5.961], [9.105, 8.671, 5.434], [1.2, 3.866, 15.699], [7.538, 3.729, 16.818], [8.968, 0.751, 9.762], [7.914, 1.624, 10.674], [9.963, 10.041, 5.747], [0.976, 9.902, 5.228], [5.645, 8.907, 6.519], [2.952, 1.328, 8.42], [6.404, 0.979, 10.498], [0.705, 3.536, 10.78], [6.23, 6.083, 11.664], [3.965, 8.028, 10.956], [1.645, 2.294, 11.078], [0.556, 6.528, 13.916], [9.447, 5.453, 9.48], [2.338, 2.895, 5.998], [4.906, 4.275, 17.307], [3.745, 6.883, 9.824], [6.839, 5.592, 10.22], [3.351, 7.867, 7.594], [0.69, 3.065, 5.866], [9.98, 10.101, 7.369], [4.397, 5.188, 6.109], [5.306, -0.029, 9.837], [6.004, 9.181, 9.141], [9.458, 6.543, 14.274], [5.934, 4.643, 5.906], [2.359, 10.478, 5.843], [3.961, 5.355, 7.677], [3.424, 9.337, 5.421], [2.252, 0.192, 7.475], [2.692, 1.472, 5.248], [4.458, 0.77, 8.683], [8.807, 7.499, 6.568], [10.143, 7.243, 7.431], [4.354, 6.725, 5.494], [0.235, 7.723, 10.07], [8.398, 1.538, 12.202], [7.985, 3.192, 10.187], [9.003, 0.622, 8.151], [7.481, 0.161, 7.721], [2.524, 8.106, 11.655], [3.937, 4.226, 22.16], [5.087, 2.476, 22.585], [8.168, 7.75, 18.411], [5.733, 2.434, 17.234], [0.433, 6.075, 17.266], [0.318, 9.477, 17.315], [10.337, 2.485, 22.589], [1.192, 2.393, 15.021], [4.218, 7.889, 16.831], [8.705, 2.249, 14.832], [2.645, 2.483, 22.536], [3.018, 2.728, 11.864], [5.408, 4.227, 20.771], [1.552, 2.38, 18.637], [6.853, 5.957, 18.792], [5.406, 7.728, 20.768], [10.334, 9.484, 22.584], [5.583, 9.599, 17.139], [7.892, 9.483, 22.534], [7.934, 7.732, 20.577], [5.408, 0.73, 20.766], [6.854, 2.477, 18.965], [2.642, 9.48, 22.531], [9.902, 0.35, 14.148], [1.538, 5.983, 18.904], [2.686, 0.735, 20.576], [9.328, 9.559, 18.677], [2.684, 7.734, 20.572], [4.842, 9.539, 15.061], [5.084, 9.479, 22.581], [5.082, 5.977, 22.583], [4.085, 6.14, 18.694], [5.457, 6.252, 17.154], [1.272, 9.485, 21.058], [2.998, 0.766, 18.388], [7.935, 4.231, 20.579], [10.333, 5.981, 22.585], [1.66, 7.761, 16.983], [7.89, 5.985, 22.534], [1.532, 7.685, 14.45], [6.526, 2.479, 21.059], [8.302, 0.797, 18.498], [1.276, 2.485, 21.06], [1.506, 9.514, 18.96], [6.823, 7.82, 16.927], [7.937, 0.734, 20.578], [6.827, 9.451, 18.911], [7.894, 2.482, 22.536], [3.218, 4.227, 18.505], [3.935, 7.728, 22.157], [9.185, 7.732, 22.162], [8.3, 4.167, 18.531], [6.522, 5.979, 21.06], [9.188, 4.231, 22.163], [2.641, 5.984, 22.527], [3.94, 0.729, 22.16], [6.029, 2.81, 15.142], [2.86, 9.027, 15.225], [6.523, 9.48, 21.059], [0.157, 7.734, 20.772], [4.124, 2.447, 18.766], [4.473, 0.87, 16.932], [3.519, 3.48, 14.35], [2.288, 4.546, 16.737], [9.189, 0.734, 22.163], [2.985, 7.854, 18.514], [0.158, 0.738, 20.772], [2.686, 4.229, 20.574], [1.271, 5.983, 21.056], [9.382, 5.881, 18.504], [4.142, 9.552, 18.696], [0.156, 4.233, 20.77], [4.487, 1.058, 13.492], [10.456, 3.894, 16.823], [10.139, 0.98, 16.93], [5.074, 5.813, 15.18], [2.128, -0.08, 14.003], [2.15, -0.229, 16.655], [7.016, 0.68, 16.994], [9.712, 7.766, 16.978], [5.562, 0.101, 14.127], [7.644, 3.349, 15.268], [0.618, -0.067, 13.092], [7.456, 4.661, 14.357], [0.146, 2.408, 17.846], [9.414, 2.522, 18.811], [5.484, 4.805, 12.389], [2.829, 1.792, 13.528], [5.243, 4.28, 14.208], [10.116, 1.491, 15.31], [10.286, 4.5, 11.4]]}, "run_times": ["melt and quench of 2 cells with the learned potential PET-MAD, 64 runs (163 atoms): 3,108 to 7,064 s each on 4 vCPUs (AMD EPYC).", "r²SCAN relaxation, 128 runs (163 atoms): 104 to 1,560 s each on 16 vCPUs (AMD EPYC, Intel Xeon).", "HSE06 single point, 4 runs (163 atoms): 369 to 661 s each on 16 vCPUs (AMD EPYC, Intel Xeon)."]}